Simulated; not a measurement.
{"formula": "NaBS2O8", "space_group": "P2/c", "property": "relaxed structure and formation energy", "method": {"name": "r²SCAN", "program": "dft", "known_error": "On oxides and halides in our tests, it missed measured formation enthalpies by 0.07 eV per atom and volumes by 1% on average. Its competing phases and elements may have used any of our builds. Put on one zero, their energies agreed within 0.13 meV per atom in nine of ten, but about one magnetic run in fifty ended in another state."}, "notes": ["A learned potential took the relaxation's first steps, and DFT finished it. No distortion of lower symmetry was looked for, except any that an order of spins or orbitals brings, so the crystal may be unstable against one.", "The hull is built from a list of measured and predicted phases of these elements, in the same method. Most of those were relaxed by a learned potential and then loosely by DFT, which in a few left the potential's cell as it was.", "A label such as O1 counts that element's sites, in the structure's order.", "Our list of phases has no other structure of this formula, so none was compared.", "The gap in r²SCAN is typically 20 to 30% too narrow, by our tests."], "values": {"formation_energy_eV_per_atom": -1.764, "energy_above_hull_meV_per_atom": 0, "cohesive_energy_eV_per_atom": 4.76, "band_gap_eV": 7.02, "gap_is_direct": true, "least_direct_gap_eV": 7.02, "density_g_per_cm3": 2.46, "volume_Å3_per_atom": 12.73, "magnetic_order": "none", "dimensions_of_bonding": 3, "is_polar": false, "nearest_neighbours_Å": {"S–O": 1.43, "B–O": 1.46, "Na–O": 2.32}, "neighbours": {"Na": "6 O (2 at 2.32, 2 at 2.45 and 2 at 2.53 Å) [distorted NaO₆ trigonal prism]", "B": "4 O (2 at 1.46 and 2 at 1.48 Å)", "S": "4 O (2 at 1.43, 1 at 1.53 and 1 at 1.54 Å)", "O1": "1 S at 1.43 Å and 2 Na at 2.45 and 2.53 Å", "O2 and O3": "1 B at 1.46 to 1.48 Å and 1 S at 1.53 to 1.54 Å (B–O–S 127 to 130°)", "O4": "1 S at 1.43 Å and 1 Na at 2.32 Å"}, "lowest_mixture_of_other_formulas": [{"formula": "B2S2O9", "space_group": "C2", "share_of_atoms": 0.542, "formation_energy_eV_per_atom": -1.733, "structure_is_from": "the Materials Project"}, {"formula": "Na2S2O7", "space_group": "P-1", "share_of_atoms": 0.458, "formation_energy_eV_per_atom": -1.748, "structure_is_from": "the Materials Project"}], "energy_above_that_mixture_meV_per_atom": -25}, "structure": {"cell": {"a": 5.513, "b": 7.535, "c": 7.77, "beta": 108.78}, "sites": [["Na", "2e", 0, 0.066, 0.25], ["B", "2f", 0.5, 0.5457, 0.25], ["S", "4g", 0.3685, 0.2746, 0.0051], ["O", "4g", 0.1628, 0.1535, 0.9927], ["O", "4g", 0.3224, 0.4422, 0.1038], ["O", "4g", 0.3257, 0.3406, 0.8111], ["O", "4g", 0.3747, 0.2121, 0.4131]], "relaxed_in": "r²SCAN", "before_relaxation": {"source": "a calculated one from the Materials Project", "space_group": "P2/c", "cell": {"a": 5.553, "b": 7.688, "c": 7.886, "beta": 108.67}, "sites": [["Na", "2e", 0, 0.067, 0.25], ["B", "2f", 0.5, 0.5419, 0.25], ["S", "4g", 0.3702, 0.2768, 0.0038], ["O", "4g", 0.1651, 0.1566, 0.9893], ["O", "4g", 0.3212, 0.4391, 0.106], ["O", "4g", 0.3264, 0.3462, 0.8123], ["O", "4g", 0.3732, 0.215, 0.4176]]}}, "notes_on_the_results": {"notes": ["Through its 6 O, Na shares edges with 2 Na, and corners with 6 S. Through its 4 O, B shares corners with 4 S. Through its 4 O, S shares corners with 3 Na and 2 B.", "The formation energy is relative to bcc Na, α-rhombohedral B, orthorhombic S₈ and O₂ molecules.", "No moments survive from a start with parallel spins.", "The band gap is direct, at Γ."]}, "run_times": {"relaxation_and_ground_state": ["The learned potential PET-MAD, first guess at the structure, which DFT may not use (24 atoms): 18 s on 4 vCPUs (Intel Xeon).", "r²SCAN single point, 2 runs (24 atoms): 5 s (36 k-points, spin-polarised) and 12 s (150 k-points) on 16 vCPUs (AMD EPYC).", "r²SCAN relaxation (24 atoms, 36 k-points, 8 steps): 15 s on 16 vCPUs (AMD EPYC).", "r²SCAN single point with band energies (24 atoms, 36 k-points, bands at 98 k-points): 13 s on 16 vCPUs (AMD EPYC).", "r²SCAN single point with band energies (24 atoms, 36 k-points, bands at 5 k-points): 12 s on 4 vCPUs (AMD EPYC).", "Together these used 14 vCPU-minutes."]}}